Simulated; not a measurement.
{"material": "amorphous Hf₅₅Ta₂₇Si₁₈ oxide", "nominal_atomic_percent": {"Hf": 17.54, "O": 68.1, "Si": 5.74, "Ta": 8.61}, "how_its_cells_were_made": "The learned potential PET-MAD-S 1.6 cooled 6 melts of about 100 atoms (starting temperature 4200 to 4500 K) at 92 to 99 K/ps, with its pressure corrected to DFT's, to 45% of their starting temperature, and then to 300 K in a few ps. VASP, in r²SCAN+rVV10 without spin, then relaxed each glass's atoms and volume at 0 K. Springs kept the hot anions from pairing. So fast a quench leaves more disorder than a real glass has, and the composition may really crystallise or unmix.", "cell": "Number 5 of 6. One cell's values scatter about the glass's.", "atoms_in_the_cell": {"Hf": 17, "O": 66, "Si": 6, "Ta": 8}, "structure": {"method": "A learned potential's quench, last relaxed in r²SCAN+rVV10 by our DFT code.", "cubic_cell_side_angstrom": 10.631, "positions_angstrom": {"Hf": [[9.26, 0.71, 0.54], [1.07, 10.1, 5.95], [2.1, 3.96, 1.88], [5.92, 0.62, 0.59], [8.66, 3.82, 4.89], [5.01, 6.9, 4.47], [0.33, 4.6, 7.09], [3.02, 4.01, 9.27], [9.0, 1.45, 7.21], [2.48, 8.39, 3.24], [7.77, 1.15, 3.9], [0.05, 7.14, 5.14], [2.68, 7.36, 7.49], [4.92, 2.26, 3.25], [5.02, 9.94, 5.75], [6.73, 3.53, 9.99], [8.23, 8.89, 9.11]], "O": [[8.88, 7.87, 4.4], [6.72, 2.94, 3.67], [7.63, 10.12, 0.01], [2.89, 5.29, 0.52], [0.53, 7.85, 0.55], [7.76, 2.16, 5.75], [6.43, 8.18, 5.55], [8.72, 4.46, 10.05], [9.13, 5.2, 7.63], [9.99, 2.98, 6.48], [10.18, 8.7, 6.32], [9.43, 0.2, 5.27], [10.05, 9.9, 9.71], [3.76, 3.26, 4.71], [6.21, 0.69, 2.57], [4.23, 8.77, 4.2], [0.33, 4.96, 1.13], [1.68, 4.66, 3.66], [8.94, 7.08, 9.62], [4.9, 2.5, 6.97], [3.43, 5.91, 5.21], [5.36, 1.82, 9.55], [4.86, 4.26, 10.23], [0.89, 4.4, 9.05], [10.03, 2.53, 1.31], [10.06, 5.25, 5.25], [9.73, 1.96, 9.41], [3.66, 6.78, 2.65], [3.25, 5.51, 8.1], [0.32, 0.52, 7.61], [1.93, 8.23, 5.33], [3.5, 7.98, 9.19], [1.96, 0.16, 9.81], [8.43, 6.88, 1.57], [1.79, 2.79, 0.13], [5.71, 0.1, 7.48], [5.19, 7.15, 0.36], [4.49, 0.98, 4.76], [6.83, 5.56, 8.69], [3.05, 0.03, 6.5], [8.01, 7.67, 7.25], [0.9, 9.91, 3.8], [1.38, 1.4, 5.09], [0.55, 0.35, 1.4], [7.3, 2.33, 8.24], [8.46, 4.93, 3.21], [4.14, 1.54, 1.33], [9.1, 0.34, 2.56], [2.66, 2.41, 8.05], [6.13, 5.68, 5.87], [6.19, 8.25, 8.92], [8.29, 10.14, 7.56], [7.47, 2.05, 0.5], [4.82, 9.75, 10.63], [6.11, 6.27, 2.9], [4.52, 7.81, 6.72], [4.13, 4.01, 2.36], [0.71, 7.17, 3.16], [6.67, 4.85, 1.08], [6.94, 10.34, 4.98], [1.92, 1.96, 2.59], [2.84, 9.77, 1.86], [0.97, 6.47, 6.87], [9.63, 2.45, 3.86], [1.44, 8.98, 7.95], [1.99, 3.83, 6.14]], "Si": [[4.86, 8.33, 9.91], [2.73, 4.52, 4.87], [7.5, 5.71, 2.23], [8.46, 5.7, 8.96], [0.81, 10.17, 8.84], [5.8, 1.62, 7.96]], "Ta": [[0.3, 1.06, 3.35], [6.24, 6.93, 7.22], [4.68, 5.6, 1.25], [10.43, 3.42, 10.38], [2.41, 0.68, 0.94], [10.36, 6.72, 1.58], [8.32, 9.07, 5.71], [3.11, 2.0, 6.25]]}}, "density": {"method": "The volume that VASP's r²SCAN+rVV10 gave after the learned potential's quench.", "known_error": "It was 4% from the measured density (root mean square) in 45 oxide glasses and dense films.", "g_per_cm3": 7.89}, "thermal_conductivity": {"method": "Calculated by the harmonic theory of Allen and Feldman, in r²SCAN+rVV10 without spin, by our plane-wave PAW DFT code. That relaxed the cell's atoms again at its volume, to 0.003 eV/Å, and found its force constants by perturbation theory, at 500 eV and Γ. They were interpolated to 4×4×4 wavevectors, with the long-ranged forces of the Born charges. A mode's diffusivity sums its couplings to the others by the heat flux, and we gave that sum's delta function a Gaussian's standard deviation of 1.3 meV, which is four spacings of the lower half of the modes. The modes have Bose–Einstein statistics, and the structure is frozen at every temperature. Anharmonicity, the long free paths of sound waves, any electrons' heat and a film's interfaces are left out.", "known_error": "It usually reads low, and it failed its check on films. For about 55 bulk oxide glasses at room temperature, it gave a median 0.8 of the measured value, and 0.65 to 1.1 for eight in ten. About a quarter of those were measured as diffusivities, which we multiplied by our own heat capacities. For 19 oxide and nitride films the median was 0.8 too, but that range was 0.5 to 1.6, and it predicted the changes between one laboratory's films no better than assuming none. In–Zn and In–Ga–Zn oxides read 0.45 to 0.75, and no oxide of Hf or Zr could be checked. Other temperatures are nearly unchecked, and the cold values can be much lower still, as Si₃N₄'s was at 100 K.", "at_300_k_w_per_m_k": 0.716, "along_x_y_and_z_at_300_k_w_per_m_k": [0.728, 0.687, 0.733], "by_temperature_w_per_m_k": {"100 K": 0.344, "150 K": 0.478, "200 K": 0.582, "250 K": 0.659, "300 K": 0.716, "400 K": 0.789, "500 K": 0.831, "600 K": 0.857}}, "dielectric_response": {"method": "Perturbation theory in r²SCAN+rVV10 by our DFT code, on a shifted 2×2×2 mesh, with the ions' part from the harmonic modes at Γ. One soft mode can dominate that part in a cell.", "known_error": "These weren't themselves checked against measurements. In 356 oxide cells both constants were a median 2% above those of a method in VASP, whose static constant erred by about 25% against measured oxides. That one was 1.6 to 1.8 times too high for five of nine films with much La or Zr, and only 0.4 to 0.6 of the four highest measured constants, those of Nb₂O₅, SrTa₂O₆, LaLuO₃ and a bismuth borate.", "electronic_dielectric_constant": 4.03, "static_dielectric_constant": 16.0, "mean_born_charges_e": {"Hf": 4.98, "O": -2.3, "Si": 3.7, "Ta": 5.62}}, "run_times": ["r²SCAN+rVV10 relaxation, perturbation theory with a field and Allen–Feldman sums in our DFT code (97 atoms): 650 s on 16 vCPUs (AMD EPYC)."]}